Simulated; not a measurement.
{"material": "amorphous Ti₅₉Zr₂₄Pt₁₁W₆", "family": "amorphous metals", "design": {"base": "Ti", "second": "W", "second_percent": 6, "third": "Zr", "third_percent": 24, "fourth": "Pt", "fourth_percent": 11}, "nominal_atomic_percent": {"Pt": 11.0, "Ti": 59.0, "W": 6.0, "Zr": 24.0}, "method": "The learned potential PET-MAD-S 1.6 cooled 6 melts of about 100 atoms (starting temperature 1900 to 2300 K) at 15 to 44 K/ps, with its pressure corrected to DFT's, to 45% of their starting temperature, and then to 300 K in a few ps. r²SCAN then relaxed each glass's atoms and volume at 0 K. So fast a quench leaves more disorder than a real glass has, and the composition may really crystallise or unmix. VASP then calculated the cells in r²SCAN at one k-point, without spin. A cell counts as relaxed if no force is over 0.15 eV/Å. A learned potential proposes how the ions follow a strain, and directions in which it slides are pinned. That can leave one cell's modulus a fifth too high. The moduli are Voigt's averages, an upper bound. Neighbours are counted within the mean of their solid-angle shells, and their means are over the atoms. The mean bond length averages each kind of bond's median. In the list of neighbours alone, the pairs of Zr with any metal are instead counted up to the first minimum in each pair's radial distribution function, pooled over our metallic glasses: 3.92 Å for Pt–Zr, 4.06 Å for Ti–Zr, 4.02 Å for W–Zr and 4.18 Å for Zr–Zr. Those minima are broad, and cutoffs that were 0.1 Å shorter would lower the count around Zr by 2%. The longest of those pairs needn't touch. The solid-angle shells leave out a large atom's furthest neighbours, so the mean coordination number is under this list's average of 13.0, and the mean bond length is shorter than it would be over this list's pairs. Counts up to those minima weren't in the check against measurements. The formation energy is from the elements' crystals and molecules, whose runs had their own cutoff and k-meshes, with no correction.", "check_against_measurements": {"summary": "Against measurements on amorphous metals, this method's mean error, and its root-mean-square error in a change, were: density 3% high and 9% (31 cases); Young's modulus 9% low and 17% (58 cases, and 2 with no value). Over amorphous materials of all sorts, they were 1% high and 2% for 50 bond lengths, and 1% high and 13% for 53 coordination numbers. No formation energy or thermal conductivity was compared. Magnetisations were compared almost only for alloys rich in Fe, Co and Ni. The spins start parallel, so a dilute alloy can keep a moment here and really be no ferromagnet, as Co₄₅Y₅₅ did, with 0.12 T.", "properties": {"density": {"bar": "missed, with an error in a change of 9%, against a bar of 5.5% and 80% for predicting no change", "least_change_taken_as_resolved": "10%"}, "Young's modulus": {"bar": "missed, with an error in a change of 17% (20% among films), against a bar of 11% and 81% for predicting no change", "least_change_taken_as_resolved": "22%"}}}, "density_g_per_cm3": {"mean": 7.498, "standard_error": 0.01, "cells": 6}, "youngs_modulus_gpa": null, "mean_coordination": {"mean": 12.39, "standard_error": 0.044, "cells": 6}, "mean_bond_length_angstrom": {"mean": 2.968, "standard_error": 0.001, "cells": 6}, "formation_energy_ev_per_atom": {"mean": -0.142, "standard_error": 0.003, "cells": 6}, "reuss_lower_bound_on_youngs_modulus_gpa": null, "neighbours": {"Pt": {"Pt": {"number": 0.364, "median_distance_angstrom": 2.862}, "Ti": {"number": 7.5, "median_distance_angstrom": 2.798}, "W": {"number": 0.242, "median_distance_angstrom": 2.789}, "Zr": {"number": 3.424, "median_distance_angstrom": 2.982}}, "Ti": {"Pt": {"number": 1.398, "median_distance_angstrom": 2.798}, "Ti": {"number": 7.051, "median_distance_angstrom": 2.921}, "W": {"number": 0.785, "median_distance_angstrom": 2.828}, "Zr": {"number": 3.429, "median_distance_angstrom": 3.107}}, "W": {"Pt": {"number": 0.444, "median_distance_angstrom": 2.789}, "Ti": {"number": 7.722, "median_distance_angstrom": 2.828}, "W": {"number": 0.556, "median_distance_angstrom": 2.733}, "Zr": {"number": 3.194, "median_distance_angstrom": 3.016}}, "Zr": {"Pt": {"number": 1.569, "median_distance_angstrom": 2.982}, "Ti": {"number": 8.431, "median_distance_angstrom": 3.107}, "W": {"number": 0.799, "median_distance_angstrom": 3.016}, "Zr": {"number": 4.028, "median_distance_angstrom": 3.262}}}, "notes_on_the_results": {"why_null": "Values of youngs_modulus_gpa and reuss_lower_bound_on_youngs_modulus_gpa that aren't known to be sound are left out.", "remarks": ["1 of the 6 melts showed Bragg peaks at first, and ended amorphous only when cooled again, faster."]}, "run_times": ["melt and quench on the learned potential PET-MAD-S 1.6 (with VASP's single points, to correct its pressure), 6 runs (100 atoms): 8,852 to 12,915 s each on 4 vCPUs (AMD EPYC).", "r²SCAN relaxation in VASP, 6 runs (100 atoms): 1,452 to 2,486 s each on 16 vCPUs (AMD EPYC, Intel Xeon).", "r²SCAN elastic constants in VASP, 6 runs (100 atoms): 1,229 to 3,583 s each on 16 vCPUs (AMD EPYC, Intel Xeon)."]}